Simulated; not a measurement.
{"material": "amorphous SiO₂/largely crystalline HfO₂ with an oxide layer of 50% Bi and 50% Sn, at 3.6×10¹⁴ cations/cm²", "family": "thinner and thicker dipole layers between amorphous silica and largely crystalline hafnia", "design": {"dopant": "Bi", "codopant": "Sn", "share": 50, "cations": 4}, "added_cations_1e14_per_cm2": {"Bi": 1.81, "Sn": 1.81}, "method": "Learned potentials made this structure. NEP89 quenched the two films, and PET-MAD relaxed them, and then, with every mass set to 25 u, melted the middle of the stack at 5000 K, held it at 3200 K for 4.5 ps, cooled it to 1400 K in 9 ps and then to 100 K, and relaxed it. r²SCAN at 500 eV (PAW, Γ point, dipole correction) then relaxed it for up to 12 steps, towards 0.12 eV/Å. Atoms tagged 0 stayed where the potentials put them, and those tagged 2 moved as one body. The undoped stacks' and crystalline oxides' values were calculated beforehand in the DFT code, with the same PAW files. A threshold shift is the vacuum step of a blank, which is the same stack with a layer of HfO₂, less this stack's. The blank's layer has as many cations as this one. What HSE06 adds to the blank is taken from a blank with eight. No cell was tested for whether bonds still join the silica to the hafnia.", "check_against_measurements": "At this dose the method failed its check. With La, Al and Y, mean shifts from the blank were 0.165 V off, where predicting no shift gives 0.166, though the three came out in the measured order. From the stack with no layer, which wasn't the check's zero, they were 0.05 V off. The measured values were interpolated or scaled from other doses, and the other elements and quantities are unchecked at this one. No measured shift was compared for Bi. No measured shift was compared for Sn.", "limits": "There is no silicon channel, gate metal or fixed charge, and the layer was put at the interface by hand. The potentials have no explicit long-range electrostatics. PET-MAD's energies favour large dipoles more than r²SCAN's do, so it probably exaggerates differences between layers. The slab's free faces can set its gap. The melt's height is fixed by an assumed volume for each oxide, which the added thickness mostly repeats.", "note": "This is one small glass. Its step scatters from glass to glass by 0.6 to 1.2 V, depending on the layer, so only the mean of many is a prediction. A state's shares are as the DFT code divides it among the atoms, and another division would give other shares.", "zero_of_the_shifts": "The blank only adds HfO₂ to HfO₂, which should shift nothing, yet its vacuum step lies 0.21 ± 0.05 V from that of the stack with no layer, for an unknown cause. So the zero of these shifts is unsure by about that much, and those from the blank were mostly more negative than the measured ones. This layer's mean shift is negative from the blank and positive from the stack with no layer, so the calculation doesn't show which way it moves a threshold.", "threshold_shift_of_all_cells_V": {"mean": -0.192, "standard_error": 0.061, "cells": 123, "mean_from_the_stack_with_no_layer": 0.01}, "r2SCAN": {"vacuum_step_hafnia_less_silica_eV": -0.784, "slab_gap_eV": 2.834, "highest_filled_state_shares": {"Si": 0.0, "O": 0.95, "Hf": 0.05, "Sn": 0.0, "Bi": 0.0}, "lowest_empty_state_shares": {"Si": 0.02, "O": 0.57, "Hf": 0.04, "Sn": 0.36, "Bi": 0.01}, "threshold_shift_V": -0.378, "largest_force_left_eV_per_angstrom": 0.061, "dopants": {"Bi": {"effective_coordination_number": 3.5, "oxygen_bond_angstrom": 2.177, "share_of_its_oxygens_on_Si": 0.29, "share_of_its_oxygens_on_Hf": 0.86}, "Sn": {"effective_coordination_number": 4.37, "oxygen_bond_angstrom": 2.009, "share_of_its_oxygens_on_Si": 0.43, "share_of_its_oxygens_on_Hf": 0.57}}, "Si_O_Si_bridges": 44, "oxygens_on_one_Si": 8, "O_O_bonds": 0}, "structure_from_the_learned_potentials": {"cell_angstrom": [10.5, 10.5, 28.0], "elements": "Si Si O O Si O O Si O Si Si Si O O O O Si Si O O O O Si O O O O O Si O Si O O O O O Si O Si O Si O O O O O O O O O Si O Si Si Si Si O Si O O O O O Si Si O O O O O O Si O Hf O Hf O O O O O O O O O Hf O Hf Hf O O O O O O Hf Hf O Hf Hf O O O O O O Hf Hf O Hf Hf Hf O O Hf O Hf O O Hf O Hf O O Hf Hf O Hf O O O O O O Hf O O O O Hf O Hf O O O O O O Sn Bi O Bi Sn O O", "tags": "01100001000110100010110101011010010101101011100000010111000111101101010122212111112121121221121211112112222111212221222222221211222111221122111111111111111", "positions_angstrom": [[4.136, 7.156, 6.301], [7.356, 9.756, 12.332], [7.599, 2.119, 10.831], [8.192, 3.64, 8.619], [0.783, 10.255, 5.953], [3.46, 0.611, 8.985], [5.888, 6.121, 8.52], [3.932, 6.31, 11.581], [10.328, 5.417, 7.898], [1.398, 2.364, 6.446], [1.23, 7.497, 5.872], [6.307, 7.008, 13.57], [6.579, 8.416, 12.792], [1.045, 3.868, 6.022], [2.597, 2.813, 10.011], [9.166, 0.664, 8.818], [3.33, 0.616, 7.378], [4.938, 7.411, 8.916], [4.949, 6.402, 12.836], [4.761, 0.127, 6.838], [1.83, 3.991, 15.815], [8.154, 1.303, 16.302], [5.347, 4.935, 7.497], [2.966, 0.85, 11.785], [4.253, 4.158, 8.407], [8.151, 10.32, 13.591], [7.31, 9.97, 7.054], [1.022, 6.284, 10.008], [9.247, 8.26, 10.669], [4.71, 5.647, 6.182], [8.524, 3.28, 10.172], [0.608, 2.029, 7.827], [0.932, 1.259, 5.317], [1.057, 0.643, 10.03], [3.703, 7.352, 7.86], [3.976, 4.822, 10.974], [5.804, 9.42, 7.122], [5.61, 2.477, 12.865], [8.645, 5.787, 12.088], [8.168, 1.87, 6.672], [10.478, 1.518, 9.219], [9.794, 10.191, 6.549], [5.154, 2.51, 10.276], [6.091, 0.28, 11.877], [2.403, 6.637, 12.153], [0.265, 6.257, 5.429], [1.03, 7.616, 7.501], [5.348, 8.243, 6.054], [2.071, 10.156, 6.971], [5.714, 8.797, 8.626], [7.937, 3.423, 7.046], [10.043, 2.749, 10.168], [8.584, 0.428, 7.296], [2.579, 1.186, 10.252], [4.0, 3.607, 9.907], [0.877, 6.724, 11.578], [6.418, 3.913, 6.869], [10.377, 4.962, 6.336], [2.784, 7.264, 5.444], [4.381, 7.36, 10.432], [8.352, 9.549, 11.049], [8.335, 4.474, 11.227], [9.765, 5.569, 17.22], [0.256, 6.779, 8.666], [6.13, 1.958, 11.451], [8.318, 7.019, 11.112], [2.973, 2.084, 6.748], [9.63, 7.893, 9.134], [0.846, 8.879, 5.102], [10.273, 5.818, 12.399], [8.918, 4.305, 6.091], [3.031, 2.849, 15.695], [3.623, 0.328, 22.834], [10.243, 7.325, 21.371], [6.109, 2.076, 21.071], [8.385, 5.514, 18.702], [6.107, 5.575, 21.078], [4.561, 7.33, 19.195], [4.343, 3.793, 15.78], [4.798, 3.895, 19.261], [4.064, 6.276, 16.966], [5.498, 2.056, 17.461], [0.858, 9.074, 21.078], [10.44, 1.414, 13.241], [0.856, 5.576, 21.084], [0.53, 7.37, 17.352], [3.045, 2.079, 14.235], [2.33, 2.076, 22.463], [6.227, 0.162, 17.082], [8.872, 3.824, 22.839], [8.832, 2.081, 20.875], [1.67, 5.947, 18.282], [0.018, 2.144, 17.436], [3.585, 2.083, 20.879], [7.325, 8.931, 16.985], [10.243, 3.826, 21.368], [3.81, 2.081, 18.7], [1.302, 6.924, 15.601], [0.729, 4.103, 17.683], [8.87, 1.962, 18.7], [6.108, 9.075, 21.075], [1.943, 8.811, 17.748], [9.982, 3.887, 19.288], [3.584, 9.074, 20.882], [3.621, 3.825, 22.837], [8.83, 5.575, 20.882], [2.329, 5.574, 22.467], [3.59, 9.236, 18.801], [4.79, 9.178, 17.196], [8.571, 9.006, 18.703], [2.329, 9.074, 22.466], [0.94, 0.213, 17.588], [8.872, 0.328, 22.829], [8.87, 7.326, 22.841], [7.578, 9.074, 22.463], [7.36, 7.312, 18.855], [10.246, 0.326, 21.362], [6.43, 3.824, 22.888], [3.58, 5.575, 20.881], [7.58, 2.076, 22.459], [3.62, 7.325, 22.836], [4.996, 0.326, 21.364], [6.433, 0.328, 22.888], [1.18, 3.824, 22.894], [3.563, 5.45, 18.78], [7.578, 5.574, 22.466], [7.725, 3.526, 18.273], [4.658, 0.77, 13.618], [1.183, 0.327, 22.889], [1.18, 7.328, 22.898], [6.43, 7.326, 22.891], [0.668, 0.203, 15.438], [4.893, 0.3, 19.22], [9.966, 9.153, 17.222], [4.992, 3.825, 21.363], [8.832, 9.072, 20.88], [9.91, 7.354, 19.204], [2.404, 3.628, 18.666], [0.858, 2.077, 21.075], [4.993, 7.323, 21.365], [7.591, 0.373, 18.71], [5.951, 7.384, 17.192], [6.748, 5.518, 17.3], [2.401, 0.482, 18.95], [10.123, 0.248, 19.213], [5.982, 7.157, 15.12], [3.19, 9.911, 13.924], [2.817, 1.71, 16.827], [1.692, 0.611, 13.598], [3.044, 5.941, 15.137], [0.164, 8.211, 11.532], [6.523, 3.575, 16.354], [9.329, 0.783, 14.822], [5.713, 0.478, 15.148], [7.599, 5.978, 13.326]]}, "structure_after_r2SCAN": {"cell_angstrom": [10.5, 10.5, 28.0], "elements": "Si Si O O Si O O Si O Si Si Si O O O O Si Si O O O O Si O O O O O Si O Si O O O O O Si O Si O Si O O O O O O O O O Si O Si Si Si Si O Si O O O O O Si Si O O O O O O Si O Hf O Hf O O O O O O O O O Hf O Hf Hf O O O O O O Hf Hf O Hf Hf O O O O O O Hf Hf O Hf Hf Hf O O Hf O Hf O O Hf O Hf O O Hf Hf O Hf O O O O O O Hf O O O O Hf O Hf O O O O O O Sn Bi O Bi Sn O O", "tags": "01100001000110100010110101011010010101101011100000010111000111101101010122212111112121121221121211112112222111212221222222221211222111221122111111111111111", "positions_angstrom": [[4.136, 7.156, 6.301], [7.452, 9.747, 12.299], [7.663, 2.134, 10.845], [8.192, 3.64, 8.619], [0.783, 10.255, 5.953], [3.46, 0.611, 8.985], [5.888, 6.121, 8.52], [4.007, 6.282, 11.548], [10.328, 5.417, 7.898], [1.398, 2.364, 6.446], [1.23, 7.497, 5.872], [6.413, 6.988, 13.494], [6.66, 8.408, 12.73], [1.045, 3.868, 6.022], [2.64, 2.793, 10.049], [9.166, 0.664, 8.818], [3.33, 0.616, 7.378], [4.938, 7.411, 8.916], [5.08, 6.363, 12.744], [4.761, 0.127, 6.838], [1.949, 3.88, 15.606], [8.294, 1.264, 16.208], [5.347, 4.935, 7.497], [3.004, 0.739, 11.719], [4.253, 4.158, 8.407], [8.238, 10.276, 13.573], [7.31, 9.97, 7.054], [1.066, 6.29, 9.983], [9.357, 8.287, 10.677], [4.71, 5.647, 6.182], [8.564, 3.294, 10.162], [0.608, 2.029, 7.827], [0.932, 1.259, 5.317], [1.053, 0.634, 10.016], [3.703, 7.352, 7.86], [4.053, 4.793, 10.957], [5.804, 9.42, 7.122], [5.616, 2.428, 12.806], [8.751, 5.791, 12.061], [8.168, 1.87, 6.672], [10.479, 1.515, 9.215], [9.794, 10.191, 6.549], [5.229, 2.49, 10.209], [6.19, 0.252, 11.81], [2.488, 6.599, 12.125], [0.265, 6.257, 5.429], [1.03, 7.616, 7.501], [5.348, 8.243, 6.054], [2.071, 10.156, 6.971], [5.714, 8.797, 8.626], [7.937, 3.423, 7.046], [10.082, 2.768, 10.146], [8.584, 0.428, 7.296], [2.578, 1.165, 10.235], [4.046, 3.574, 9.902], [0.966, 6.713, 11.561], [6.418, 3.913, 6.869], [10.377, 4.962, 6.336], [2.784, 7.264, 5.444], [4.392, 7.371, 10.422], [8.471, 9.577, 11.036], [8.385, 4.511, 11.18], [9.915, 5.46, 16.989], [0.256, 6.779, 8.666], [6.18, 1.936, 11.408], [8.438, 7.045, 11.115], [2.973, 2.084, 6.748], [9.68, 7.926, 9.131], [0.846, 8.879, 5.102], [10.371, 5.795, 12.369], [8.918, 4.305, 6.091], [3.146, 2.741, 15.516], [3.802, 0.219, 22.613], [10.422, 7.217, 21.15], [6.288, 1.968, 20.85], [8.562, 5.411, 18.499], [6.286, 5.467, 20.857], [4.738, 7.219, 18.979], [4.463, 3.668, 15.611], [4.95, 3.791, 19.043], [4.209, 6.146, 16.788], [5.659, 1.98, 17.299], [1.037, 8.966, 20.857], [10.556, 1.385, 13.175], [1.035, 5.468, 20.863], [0.68, 7.257, 17.114], [3.12, 1.965, 14.073], [2.509, 1.968, 22.242], [6.336, 0.052, 16.997], [9.051, 3.716, 22.618], [9.012, 1.973, 20.654], [1.814, 5.826, 18.048], [0.178, 2.026, 17.186], [3.764, 1.974, 20.658], [7.45, 8.845, 16.838], [10.422, 3.717, 21.146], [3.963, 1.984, 18.495], [1.479, 6.82, 15.374], [0.874, 4.002, 17.456], [9.032, 1.852, 18.464], [6.287, 8.966, 20.854], [2.083, 8.687, 17.563], [10.154, 3.772, 19.062], [3.763, 8.965, 20.661], [3.8, 3.717, 22.616], [9.009, 5.466, 20.661], [2.508, 5.466, 22.246], [3.73, 9.115, 18.593], [4.914, 9.06, 16.997], [8.744, 8.9, 18.505], [2.508, 8.966, 22.245], [1.118, 0.094, 17.401], [9.051, 0.22, 22.608], [9.049, 7.217, 22.62], [7.757, 8.966, 22.242], [7.539, 7.204, 18.686], [10.425, 0.218, 21.141], [6.61, 3.716, 22.667], [3.759, 5.466, 20.66], [7.759, 1.968, 22.238], [3.799, 7.216, 22.614], [5.175, 0.218, 21.143], [6.612, 0.219, 22.667], [1.359, 3.716, 22.673], [3.694, 5.326, 18.581], [7.757, 5.466, 22.244], [7.889, 3.425, 18.076], [4.749, 0.645, 13.533], [1.362, 0.218, 22.668], [1.359, 7.219, 22.677], [6.609, 7.218, 22.67], [0.8, 0.026, 15.263], [5.066, 0.181, 18.976], [10.109, 9.032, 17.001], [5.171, 3.717, 21.142], [9.011, 8.963, 20.659], [10.088, 7.237, 18.979], [2.56, 3.517, 18.428], [1.037, 1.969, 20.854], [5.172, 7.215, 21.144], [7.76, 0.264, 18.56], [6.094, 7.278, 17.082], [6.898, 5.412, 17.134], [2.573, 0.361, 18.756], [10.299, 0.146, 18.991], [6.062, 7.104, 15.025], [3.294, 9.784, 13.824], [2.956, 1.584, 16.634], [1.789, 0.482, 13.474], [3.219, 5.805, 14.961], [0.279, 8.215, 11.531], [6.67, 3.474, 16.184], [9.477, 0.726, 14.751], [5.808, 0.423, 15.053], [7.713, 5.978, 13.293]]}, "run_times": ["melt and quench of 2 cells with the learned potential PET-MAD, 64 runs (155 atoms): 1,879 to 5,284 s each on 4 vCPUs (AMD EPYC, Intel Xeon).", "r²SCAN relaxation, 128 runs (155 atoms): 81 to 1,087 s each on 16 vCPUs (AMD EPYC, Intel Xeon).", "HSE06 single point, 4 runs (155 atoms): 502 to 830 s each on 16 vCPUs (AMD EPYC, Intel Xeon)."]}